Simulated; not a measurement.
{"formula": "La2Hf2O7", "space_group": "Fd-3m", "property": "relaxed structure and ground state", "method": {"name": "optB88-vdW", "program": "VASP 6.6.1", "in_general": "The crystal is relaxed with density functional theory in VASP, a plane-wave PAW code, using optB88-vdW, a nonlocal van der Waals functional, with spin. DFT starts from a learned potential's guess (PET-MAD or PET-OMat) where that lies near the starting structure, and from the starting structure too where the guess goes far. A few collinear magnetic orders are tried wherever a moment survives, and the relaxation keeps the starting symmetry unless such an order lowers it. All this is at 0 K, for perfectly ordered crystals, without zero-point energy, spin–orbit coupling or a Hubbard U. VASP gives the energies, forces and stresses, and our own optimiser moves the atoms and the cell, with the stress corrected for the finite cutoff."}, "values": {"volume_Å3_per_atom": 14.32, "density_g_per_cm3": 7.87, "formation_energy_eV_per_atom": -3.847, "band_gap_eV": 4.22, "least_direct_gap_eV": 4.28, "magnetic_order": "none"}, "structure": {"origin_choice": 2, "cell": {"a": 10.8}, "sites": [["La", "16c", 0, 0, 0], ["Hf", "16d", 0.5, 0.5, 0.5], ["O", "8a", 0.125, 0.125, 0.125], ["O", "48f", 0.4195, 0.125, 0.125]], "relaxed_in": "optB88-vdW", "starting_structure": "a calculated one from the Materials Project", "before_relaxation": {"space_group": "Fd-3m", "origin_choice": 2, "cell": {"a": 10.739}, "sites": [["La", "16c", 0, 0, 0], ["Hf", "16d", 0.5, 0.5, 0.5], ["O", "8a", 0.125, 0.125, 0.125], ["O", "48f", 0.4205, 0.125, 0.125]]}}, "notes_on_the_results": {"notes": ["Relaxed La₂Hf₂O₇: space group Fd-3m, 22 atoms in the primitive cell, 14.32 Å³ per atom, 7.87 g/cm³", "Neighbours: La has 8 O (2 at 2.34 and 6 at 2.64 Å, the nearest two 180° apart). Hf has 6 O at 2.10 Å [HfO₆ octahedron, angles 83 to 97°]. O1 has 4 La at 2.34 Å. O2 has 2 Hf at 2.10 Å (131° apart) and 2 La at 2.64 Å. The shortest La–La distance is 3.82 Å, La–Hf 3.82 Å and Hf–Hf 3.82 Å.", "Formation energy: −3.847 eV per atom, from double hcp La (space group P6_3/mmc), hcp Hf (space group P6_3/mmc) and O₂ molecules.", "Magnetism: no moments survive from a start with parallel spins.", "Band gap (optB88-vdW): 4.22 eV, indirect, from Γ to a point near k = (0.89, 0, 0). The least direct gap is 4.28 eV, at X. Here k is in the reciprocal axes of the conventional cell."]}, "run_times": {"this_calculation": ["The learned potential PET-MAD, first guess at the structure, which DFT may not use (22 atoms): 8 s on 4 vCPUs (AMD EPYC).", "VASP, optB88-vdW single point, 2 runs (22 atoms): 1.9 min (16 k-points, spin-polarised, light settings) and 2.0 min (4×4×4 k-mesh) on 32 vCPUs (AMD EPYC).", "The learned potential PET-OMat, finite-difference Hessian to precondition DFT's relaxation (22 atoms): 9 s on 4 vCPUs (AMD EPYC).", "VASP, optB88-vdW relaxation (22 atoms, 16 k-points, 3 steps): 2.0 min on 32 vCPUs (AMD EPYC).", "VASP, optB88-vdW single point with band energies (22 atoms, 3×3×3 k-mesh, bands at 31 k-points): 3.7 min on 32 vCPUs (Intel Xeon).", "Together these used 5.1 vCPU-hours."]}}